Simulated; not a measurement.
{"formula": "NiZn2", "space_group": "Cmcm", "property": "Bader charges", "method": {"name": "r²SCAN, with Bader's analysis of the density", "program": "our DFT code", "known_error": "In our tests on over 100 crystals, our DFT code's and VASP's mean charges of an element differed by 0.01 e in the median, and by about 0.3 e at most, in perchlorates, where our DFT code's match a calculation with all the electrons."}, "notes": ["Sites are numbered by element in the order of the structure's list, and are given only where an element's atoms differ by 0.05 e or more.", "A Bader charge is not an oxidation state: in a salt it's usually smaller, and in an alloy it also counts how the atoms share the space.", "Our own script averages the atoms' charges, and gives any maximum of the density on a bond between two like atoms of a non-metal or metalloid to those atoms.", "Electrons between the atoms, as in an electride, count as an atom's unless the density has a maximum there."], "structure": {"cell": {"a": 3.329, "b": 11.558, "c": 3.819}, "sites": [["Ni", "4c", 0, 0.0861, 0.25], ["Zn", "4c", 0, 0.424, 0.25], ["Zn", "4c", 0, 0.7519, 0.25]], "relaxed_in": "r²SCAN", "starting_structure": "a calculated one from the Alexandria database"}, "values": {"mean_charges_e": {"Ni": -0.29, "Zn": 0.15}, "charges_of_unlike_sites_e": {"Zn1": 0.2, "Zn2": 0.1}, "mean_basin_volumes_Å3": {"Ni": 12.7, "Zn": 12.0}}, "ground_state": {"method": "r²SCAN", "program": "our DFT code", "energy_above_hull_meV_per_atom": 31, "magnetic_order": "none"}, "run_times": {"this_property": ["Our DFT code, r²SCAN single point with Bader charges (6 atoms, 1,200 k-points): 24 s on 4 vCPUs (AMD EPYC)."]}}